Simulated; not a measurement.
{"formula": "LaCu5Au7", "space_group": "Imm2", "property": "optical response and colour of a metal", "method": {"name": "r²SCAN", "program": "dft", "known_error": "In our tests on 21 metals, its reflectance near 633 nm missed the measured one by 4 percentage points in the median, but by 19 to 28 in copper, TiN and AuAl₂, and in an earlier test by 38 in VN."}, "notes": ["The spectrum is that of independent particles, without local fields or spin–orbit coupling. The free electrons' damping isn't calculated, but taken as 0.1 eV. The transitions between bands are smeared by 0.1 eV, and their lifetimes, which would smooth peaks and dips, are left out.", "A reflectance is a flat surface's at normal incidence, and the colour is that of its mirror reflection in daylight. They and ε are means over polarisations. The film is free-standing and has that mean ε, and the sunlight is AM1.5G. The sphere is far smaller than the wavelength, and a value for a range is a mean over photon energy.", "r²SCAN puts the filled d bands of Cu and Au too high, so any transitions from them begin too low, in a true metal by some tenths of an eV. r²SCAN misplaces the f levels of La, so the transitions from or to them are unreliable.", "The lowest plasmon is taken as the first energy at which ε₁ rises through zero with an ε₂ under 2, or under 5 if that zero is sharp."], "structure": {"cell": {"a": 5.226, "b": 9.065, "c": 9.083}, "sites": [["La", "2a", 0, 0, 0], ["Cu", "2b", 0, 0.5, 0.2625], ["Cu", "8e", 0.249, 0.2551, 0.2456], ["Au", "2a", 0, 0, 0.3432], ["Au", "2a", 0, 0, 0.6632], ["Au", "2b", 0, 0.5, 0.7222], ["Au", "4d", 0, 0.2915, 0.4908], ["Au", "4d", 0, 0.3434, 0.0009]], "relaxed_in": "r²SCAN", "starting_structure": "a calculated one from the Alexandria database"}, "values": {"unscreened_plasma_energy_of_free_electrons_eV": 4.56, "least_unscreened_plasma_energy_over_polarisations_eV": 3.83, "polarisation_of_plasmon_and_onset": "along c", "lowest_plasmon_eV": null, "interband_onset_eV": null, "reflectance_percent": {"450 nm": 51, "550 nm": 59, "633 nm": 68, "650 nm": 69}, "permittivity_at_633_nm": {"ε1": -11, "ε2": 14}, "interband_ε2": {"0.5 eV": 116, "0.75 eV": 76, "1 eV": 56, "1.25 eV": 31, "1.5 eV": 22, "2 eV": 13, "3 eV": 11, "5 eV": 5.2}, "plasmonic_quality_−ε1/ε2_at_633_nm": 0.79, "colour_CIELAB": {"L*": 82, "a*": 4, "b*": 8, "C*": 9}, "sunlight_absorbed_by_an_opaque_piece_percent": 31, "daylight_through_a_10_nm_film_percent": 33, "width_of_hyperbolic_range_eV": 0.0, "absorption_of_a_small_sphere_in_water_um2_per_um3": {"400 to 700 nm": 21, "700 to 1350 nm": 3.3}, "mean_interband_ε2_from_800_to_2500_nm": 56}, "ground_state": {"method": "r²SCAN", "program": "dft", "energy_above_hull_meV_per_atom": 14, "magnetic_order": "none"}, "notes_on_the_results": {"notes": ["The free electrons' plasma energy is 4.56 eV (3.8 along a, 4.8 along b and 5.0 along c). The plasmon is given for light polarised along c, where the crystal conducts best. That polarisation's ε₁ first rises through zero at 7.10 eV, but with an ε₂ of 3.0 that is too damped to count as a plasmon. With such a loss a zero counts only if its width is under a fifth of its energy, and this one's width is 3.01 eV. That polarisation has no plasmon up to 23 eV.", "For light polarised along c, the ε₂ of the transitions between bands is already over 1 at 0.3 eV, the lowest energy that is looked at, so no onset is given.", "At 633 nm, depending on the polarisation, it reflects 64% along a, 69% along b and 71% along c, a contrast of 7 points.", "The absorption of a small sphere of it in water has no strong, clear peak between 0.5 and 5 eV, but rises to 94 μm² per μm³ by 5 eV. The sphere's plasmon needs ε₁ near −3.5 and a small ε₂.", "From 7.10 eV to 8 eV, the highest that is looked at, ε₁ is negative for one polarisation and positive for another. But to count as hyperbolic it has to be larger in size than ε₂ in both, and no such range is 0.05 eV wide. Within that stretch it comes nearest at 7.60 eV, where ε is −0.44 + 2.9i along a, 0.15 + 3.0i along b and 0.48 + 3.1i along c."]}, "run_times": {"this_property": ["r²SCAN single point with independent-particle optics (13 atoms, 320 k-points, 80-point k-mesh for the optics, 198 bands, k·p interpolation between the k-points): 2.1 min on 4 vCPUs (AMD EPYC)."]}}